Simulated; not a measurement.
{"formula": "FePdBr6", "space_group": "C2/m", "property": "magnetic ground state among collinear orders", "method": {"name": "r²SCAN+U+rVV10 (U = 2.5 eV on Fe)", "program": "dft", "known_error": "On oxides and halides with a U in our tests, it told rightly whether a magnet has a net moment or is an antiferromagnet in 158 of 184, missed measured ordered moments by 0.3 μB on average, and gave an order to 10 of 11 that really have none. Its competing phases and elements may have used any of our builds. Put on one zero, their energies agreed within 0.13 meV per atom in nine of ten, but about one magnetic run in fifty ended in another state."}, "notes": ["The moments are spins alone, and a site's is that within a sphere whose radius is about 0.4 of its atom's shortest bond.", "A label such as Br2 counts that element's sites, in the structure's order."], "caution": "Some of these results are doubtful; see the notes after them.", "structure": {"cell": {"a": 6.345, "b": 10.977, "c": 6.362, "beta": 109.68}, "sites": [["Fe", "2a", 0, 0, 0], ["Pd", "2d", 0, 0.5, 0.5], ["Br", "4i", 0.2406, 0, 0.7564], ["Br", "8j", 0.2408, 0.3418, 0.7445]], "relaxed_in": "r²SCAN+U+rVV10 (U = 2.5 eV on Fe)", "starting_structure": "a calculated one from the Alexandria database"}, "values": {"magnetic_order": "antiferromagnetic", "kind_of_order_is_decided_in_this_method": true, "net_moment_μB_per_formula_unit": 0.0, "site_moments_μB": {"Fe": [3.87, -3.87], "Pd": [0.37, -0.37], "Br2": [0.06, -0.06]}, "list_of_orders": [{"order": "the ground state's order (spins opposed in 2/3 of the Fe–Fe pairs at 6.34 Å, none at 6.36 Å and none at 7.32 Å)", "energy_meV_per_magnetic_atom": -2.1}, {"order": "spins opposed in 1/3 of the Fe–Fe pairs at 6.34 Å, none at 6.36 Å and none at 7.32 Å", "energy_meV_per_magnetic_atom": -1.4}, {"order": "parallel spins on Fe with Pd opposed", "energy_meV_per_magnetic_atom": 0}, {"order": "spins opposed in 2/3 of the Fe–Fe pairs at 6.34 Å, all at 6.36 Å and none at 7.32 Å", "energy_meV_per_magnetic_atom": 20}]}, "ground_state": {"method": "r²SCAN+U+rVV10", "program": "dft", "energy_above_hull_meV_per_atom": 62}, "notes_on_the_results": {"notes": ["By their coarse meshes of k-points, the list's energies can be several meV off.", "Spins are opposed in 2/3 of the Fe–Fe pairs at 6.34 Å and in none at 6.36 Å. The spins form alternating (010) layers, 5.5 Å apart. The pairs that Br bridges at over 140° are Fe–Br–Pd at 5.19 Å (180°), all opposed.", "This is the lowest state found from 20 collinear starts. The list's distances and energies, per Fe, are from rougher runs with fewer k-points, on the structure relaxed from parallel spins. With the full k-points, and relaxed only where that promised a gain, this state lies 2.0 meV per Fe below the state whose large Fe spins are parallel. Relaxing this order promised next to no gain, so its structure is the one to which the parallel start relaxed. The list leaves out further states, from +134 up.", "The electrons with a U may settle in several states, and this is the lowest that a search found in this cell.", "The crystal has moments on Pd, which has no U, and in our tests on such compounds the gap in r²SCAN+U+rVV10 was typically a third of HSE06's."]}}